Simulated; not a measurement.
{"formula": "La6As3P2O", "space_group": "C2/m", "property": "orbital make-up of the electronic states", "method": {"name": "r²SCAN+rVV10, with Löwdin's projections of the states", "program": "our DFT code", "known_error": "In our tests on 61 crystals, our DFT code and VASP agreed within 0.05 eV on a centre and 1 point on a share nine times in ten, but another choice of orbitals often changes a share by 10 to 60% of itself, and typically moves a centre by 0.1 eV, or by 0.3 for an early metal's d and 0.7 for a metal's p."}, "notes": ["Our DFT code projects the states on free atoms' orbitals, made orthogonal by Löwdin's method, and our own script averages over energy, so counts and shares are approximate.", "A shell's centre is the mean energy of the middle 80% of its filled states, over all its element's atoms, and its marks are the means around their 10% and 90% points. Its count includes its share of the bonds, so a formally empty shell has one too.", "What a shell has below the lowest energy that is counted, as in the 2s bands of N, O and F, is left out, so its count can be short.", "Energies are from the Fermi level, and states are counted down to −12 eV, or −17 for As 4s. A shell may have gaps between its marks, so its centre is a mean and needn't be a level. Weight in a distant band can pull a mark far out, and the centre too.", "Densities of states are of both spins, and are converged to about 5%, except beside narrow peaks and in dips. Those at the Fermi level are averaged over about 0.1 eV, so beside a steep edge they take in its tail.", "The rest of the states lies in shells that aren't named, such as most elements' outer s, or in no orbital, as between the atoms. Most metals' empty p shells aren't projected on, so their neighbours' counts and shares take in part of that weight.", "The d shell of La is wide enough to take in part of the neighbours' states, so its weight in the filled states and at the Fermi level can be too high.", "The f shell of La is empty in the free atom, so its count is mixed in from other states, and its weight in the filled states and at the Fermi level depends much on the projection."], "structure": {"cell": {"a": 18.372, "b": 4.238, "c": 8.455, "beta": 103.48}, "sites": [["La", "4i", 0.1571, 0, 0.5818], ["La", "4i", 0.1684, 0, 0.0821], ["La", "4i", 0.4997, 0, 0.7348], ["As", "2a", 0, 0, 0], ["As", "4i", 0.3318, 0, 0.6632], ["P", "4i", 0.3369, 0, 0.1711], ["O", "2c", 0, 0, 0.5]], "relaxed_in": "r²SCAN+rVV10", "starting_structure": "a calculated one from the Alexandria database"}, "values": {"filled_shells": {"La 5d": {"electrons_per_atom": 1.9, "centre_eV": -2.75, "lower_mark_eV": -8.1, "upper_mark_eV": -1.1}, "La 4f": {"electrons_per_atom": 0.2, "centre_eV": -1.96, "lower_mark_eV": -5.1, "upper_mark_eV": -0.9}, "As 4s": {"electrons_per_atom": 1.5, "centre_eV": -10.16, "lower_mark_eV": -10.4, "upper_mark_eV": -9.6}, "As 4p": {"electrons_per_atom": 3.7, "centre_eV": -2.15, "lower_mark_eV": -3.1, "upper_mark_eV": -1.4}, "P 3p": {"electrons_per_atom": 3.8, "centre_eV": -2.34, "lower_mark_eV": -3.3, "upper_mark_eV": -1.4}, "O 2p": {"electrons_per_atom": 4.9, "centre_eV": -3.98, "lower_mark_eV": -4.2, "upper_mark_eV": -3.2}}, "states_at_the_fermi_level_per_eV_per_atom": 0.2, "mean_states_per_eV_per_atom_in_ranges_from_the_fermi_level": {"−1.5 to 0 eV": 0.24, "−0.3 to 0 eV": 0.17, "0 to 0.3 eV": 0.28, "0 to 1.5 eV": 0.51}, "shares_at_the_fermi_level_percent": {"La 5d": 73, "La 4f": 9, "As 4p": 8, "P 3p": 5, "O 2p": 1, "the rest": 3}, "states_at_the_fermi_level_per_eV_per_atom_of_its_element": {"La 5d": 0.3, "La 4f": 0.038, "As 4s": 0.001, "As 4p": 0.063, "P 3p": 0.061, "O 2p": 0.026}}, "ground_state": {"method": "r²SCAN+rVV10", "program": "our DFT code", "energy_above_hull_meV_per_atom": 84, "magnetic_order": "none"}, "notes_on_the_results": {"notes": ["Within 1.5 eV of the Fermi level the density of states, per eV and atom and averaged over about 0.1 eV, is highest (0.95) at the upper end of that range. Within 1.5 eV of the Fermi level it is lowest (0.022) at −0.75 eV."]}, "run_times": {"this_property": ["Our DFT code, r²SCAN+rVV10 single point with density of states (12 atoms, 405 k-points, 2,048-point k-mesh for the density of states): 3.1 min on 16 vCPUs (Intel Xeon)."]}}